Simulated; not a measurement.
{"formula": "LaNi3Pd2", "space_group": "P6/mmm", "property": "orbital make-up of the electronic states", "method": {"name": "r²SCAN, with Löwdin's projections of the states", "program": "our DFT code", "known_error": "In our tests on 61 crystals, our DFT code and VASP agreed within 0.05 eV on a centre and 1 point on a share nine times in ten, but another choice of orbitals often changes a share by 10 to 60% of itself, and typically moves a centre by 0.1 eV, or by 0.3 for an early metal's d and 0.7 for a metal's p."}, "notes": ["Our DFT code projects the states on free atoms' orbitals, made orthogonal by Löwdin's method, and our own script averages over energy, so counts and shares are approximate.", "A shell's centre is the mean energy of the middle 80% of its filled states, over all its element's atoms, and its marks are the means around their 10% and 90% points. Its count includes its share of the bonds, so a formally empty shell has one too.", "Energies are from the Fermi level, and states are counted down to −12 eV, or −17 for La 5d. A shell may have gaps between its marks, so its centre is a mean and needn't be a level. Weight in a distant band can pull a mark far out, and the centre too.", "Densities of states are of both spins, and are converged to about 5%, except beside narrow peaks and in dips. Those at the Fermi level are averaged over about 0.1 eV, so beside a steep edge they take in its tail.", "The rest of the states lies in shells that aren't named, such as most elements' outer s, or in no orbital, as between the atoms. Most metals' empty p shells aren't projected on, so their neighbours' counts and shares take in part of that weight.", "The d shell of La is wide enough to take in part of the neighbours' states, so its weight in the filled states and at the Fermi level can be too high.", "The f shell of La is empty in the free atom, so its count is mixed in from other states, and its weight in the filled states and at the Fermi level depends much on the projection.", "The remaining notes are on the crystal's structure and ground state.", "r²SCAN can give a metal moments that are too large, or that the real one lacks, and can choose the wrong order."], "structure": {"cell": {"a": 5.121, "c": 4.218}, "sites": [["La", "1a", 0, 0, 0], ["Ni", "3g", 0.5, 0, 0.5], ["Pd", "2c", "1/3", "2/3", 0]], "relaxed_in": "r²SCAN", "starting_structure": "a calculated one from the Open Quantum Materials Database"}, "values": {"filled_shells": {"La 5d": {"electrons_per_atom": 2.2, "centre_eV": -2.88, "lower_mark_eV": -5.1, "upper_mark_eV": -0.8}, "La 4f": {"electrons_per_atom": 0.2, "centre_eV": -2.15, "lower_mark_eV": -4.3, "upper_mark_eV": -0.5}, "Ni 3d": {"electrons_per_atom": 8.8, "centre_eV": -1.66, "lower_mark_eV": -3.4, "upper_mark_eV": -0.6}, "Pd 4d": {"electrons_per_atom": 9.3, "centre_eV": -3.32, "lower_mark_eV": -4.7, "upper_mark_eV": -1.2}}, "states_at_the_fermi_level_per_eV_per_atom": 0.71, "mean_states_per_eV_per_atom_in_ranges_from_the_fermi_level": {"−1.5 to 0 eV": 1.95, "−0.3 to 0 eV": 0.74, "0 to 0.3 eV": 0.68, "0 to 1.5 eV": 0.52}, "shares_at_the_fermi_level_percent": {"Ni 3d": 68, "Pd 4d": 10, "La 5d": 6, "La 4f": 1, "the rest": 15}, "states_at_the_fermi_level_per_eV_per_atom_of_its_element": {"La 5d": 0.25, "La 4f": 0.04, "Ni 3d": 0.97, "Pd 4d": 0.22}}, "ground_state": {"method": "r²SCAN", "program": "our DFT code", "energy_above_hull_meV_per_atom": 87, "magnetic_order": "ferromagnetic"}, "notes_on_the_results": {"notes": ["Within 1.5 eV of the Fermi level the density of states, per eV and atom and averaged over about 0.1 eV, is highest (3.49) at −1.25 eV. It stays above half of that from −2.03 to −0.63 eV, which reaches beyond those 1.5 eV. Within 1.5 eV of the Fermi level it is lowest (0.27) at +0.90 eV."]}, "run_times": {"this_property": ["Our DFT code, r²SCAN single point with density of states (6 atoms, 576 k-points, 3,600-point k-mesh for the density of states, spin-polarised): 25 s on 16 vCPUs (AMD EPYC)."]}}